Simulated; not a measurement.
{"formula": "Na2(SH)Br", "space_group": "P2_1/m", "property": "orbital make-up of the electronic states", "method": {"name": "r²SCAN, with Löwdin's projections of the states", "program": "our DFT code", "known_error": "In our tests on 61 crystals, our DFT code and VASP agreed within 0.05 eV on a centre and 1 point on a share nine times in ten, but another choice of orbitals often changes a share by 10 to 60% of itself, and typically moves a centre by 0.1 eV, or by 0.3 for an early metal's d and 0.7 for a metal's p."}, "notes": ["Our DFT code projects the states on free atoms' orbitals, made orthogonal by Löwdin's method, and our own script averages over energy, so counts and shares are approximate.", "A shell's centre is the mean energy of the middle 80% of its filled states, over all its element's atoms, and its marks are the means around their 10% and 90% points. Its count includes its share of the bonds, so a formally empty shell has one too.", "Energies are from the valence-band top, and states are counted down to −12 eV, or −17 for S 3p and Br 4p. A shell may have gaps between its marks, so its centre is a mean and needn't be a level. Weight in a distant band can pull a mark far out, and the centre too.", "The shares of the highest filled and the lowest empty state are means over any states that are degenerate with them. Those within 0.3 eV can differ, since a flatter band nearby can outweigh that state.", "These states are calculated without spin–orbit coupling, which would split Br 4p.", "The remaining notes are on the crystal's structure and ground state.", "The gap in r²SCAN is typically 20 to 30% too narrow, by our tests."], "caution": "Some of these results are doubtful; see the notes after them.", "structure": {"cell": {"a": 5.958, "b": 4.324, "c": 8.11, "beta": 96.34}, "sites": [["Na", "2e", 0.2146, 0.25, 0.3639], ["Na", "2e", 0.2643, 0.25, 0.8943], ["H", "2e", 0.6212, 0.25, 0.7403], ["S", "2e", 0.7697, 0.25, 0.8779], ["Br", "2e", 0.7278, 0.25, 0.3748]], "relaxed_in": "r²SCAN", "starting_structure": "a calculated one from the Alexandria database"}, "values": {"filled_shells": {"H 1s": {"electrons_per_atom": 0.5, "centre_eV": -4.33, "lower_mark_eV": -4.7, "upper_mark_eV": -3.8}, "S 3p": {"electrons_per_atom": 5.0, "centre_eV": -1.42, "lower_mark_eV": null, "upper_mark_eV": -0.3}, "Br 4p": {"electrons_per_atom": 5.7, "centre_eV": -1.77, "lower_mark_eV": -2.4, "upper_mark_eV": -1.0}}, "shares_within_0.3_eV_of_the_valence_band_top_percent": {"S 3p": 94, "Br 4p": 4, "the rest": 2}, "shares_within_0.3_eV_of_the_conduction_band_bottom_percent": {"H 1s": 5, "S 3p": 5, "Br 4p": 1, "the rest": 89}, "shares_of_the_highest_filled_state_percent": {"S 3p": 96, "Br 4p": 2, "the rest": 1}, "shares_of_the_lowest_empty_state_percent": {"H 1s": 4, "S 3p": 3, "the rest": 93}}, "ground_state": {"method": "r²SCAN", "program": "our DFT code", "energy_above_hull_meV_per_atom": 5, "magnetic_order": "none"}, "notes_on_the_results": {"notes": ["Part of S 3p lies far down, among the s bands, which pull its lower mark down to −4.4 eV, so that isn't given as a value.", "The rest of the states lies in shells that aren't named, such as most elements' outer s, or in no orbital, as between the atoms. At the conduction-band bottom it is so large that the named shells are a poor description. Most metals' empty p shells aren't projected on, so their neighbours' counts and shares take in part of that weight."]}, "run_times": {"this_property": ["Our DFT code, r²SCAN single point with density of states (10 atoms, 90 k-points, 910-point k-mesh for the density of states): 7 s on 16 vCPUs (AMD EPYC)."]}}